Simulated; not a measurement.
{"title": "Zr dissolved in OsAl", "series": ["Guests in OsAl, on the Al site", "Guests in OsAl, on the Os site", "Zr in intermetallic compounds, on a host atom's site"], "method": "Plane-wave PAW DFT in our DFT code, in a neutral periodic cell of the ideal crystal, of fixed size, at 0 K, with no zero-point energy or spin–orbit coupling. The learned potential PET-MAD-S 1.6 proposed starting structures, and gives none of the values. r²SCAN relaxed them with quicker settings: a 2×2×2 k-mesh, a smearing of 0.2 eV, coarser grids, larger cores for a host's late metals, and plane waves that fade out around 390 eV. r²SCAN's energies are single points at those structures, on a 5×5×5 mesh (interpolated from a coarser one) with that cutoff at 570 eV and a search for lower electronic and magnetic states, and are extrapolated from a smearing of 0.1 eV to none. PBEsol, RPBE and optB86b-vdW gave single points on the coarse mesh, with spin only where r²SCAN has moments and with those structures stretched to each one's own lattice, and take r²SCAN's correction for the mesh.", "definitions": "A solution energy is that of putting one guest atom in the crystal, and is positive where that costs energy. The guest comes from hexagonal close-packed Zr. A removed host atom goes to a reservoir at either of two limits. Each is where the host meets that pure element (hexagonal close-packed Os; face-centred cubic Al) or, if that comes first, where the other element's vacancies cost nothing. Each method has its own limits, which are named as in r²SCAN. These are outer bounds, which ignore antisites, the host's other compounds and any that the guest would form. A relaxation volume is by how much the defect would swell a free crystal, from the cell's pressure. The strain energy is roughly what that swelling would take off the solution energy, and hasn't been taken off. A route's highest saddle includes the making of any vacancy, and so is its activation energy in equilibrium, along its easiest direction. Routes and sites that aren't listed aren't compared, and may be lower.", "known_errors": "These solution energies haven't been checked against measurements. In compounds, activation energies were on average 51% off the measured ones, and 9 of 10 were too high. That misses our mark for the values. In tests, a final mesh 1.6 times as dense moved 9 solution energies by 0.03 eV on average (0.9% of their size, and 0.06 eV at most). Cells of twice the size moved 15 solution energies by 0.05 eV on average (1.4% of their size, and 0.19 eV at most). VASP in our DFT code's place moved 9 solution energies by 0.01 eV on average (0.3% of their size, and 0.03 eV at most).", "doubts": ["Some of these results are doubtful; see the notes after them."], "host": {"name": "OsAl", "structure": "CsCl type", "space_group": "Pm-3m (221)", "r²SCAN lattice constants, Å": [2.998, 2.998, 2.998], "r²SCAN bulk modulus, GPa": 253, "supercell": "108 sites, at least 12.72 Å from their images", "formation energy, eV per atom": {"r²SCAN": -0.44, "PBEsol": -0.35, "RPBE": -0.36, "optB86b-vdW": -0.37}, "r²SCAN mean Bader charges, e": {"Os": -2.29, "Al": 2.29}, "r²SCAN chemical potentials, in eV from the pure elements'": {"Os-rich": {"Os": 0.0, "Al": -0.89}, "Al-rich": {"Os": -0.89, "Al": 0.0}}}, "sites": {"on the Os site": {"solution energy, eV": {"against pure Os": {"r²SCAN": 0.22, "PBEsol": 0.17, "RPBE": 0.16, "optB86b-vdW": 0.15}, "Os-rich": {"r²SCAN": 0.22, "PBEsol": 0.17, "RPBE": 0.16, "optB86b-vdW": 0.15}, "Al-rich": {"r²SCAN": -0.66, "PBEsol": -0.54, "RPBE": -0.56, "optB86b-vdW": -0.59}}, "agreement": "r²SCAN, PBEsol, RPBE and optB86b-vdW put its value against pure Os from 0.15 to 0.22 eV, a spread of 32% of r²SCAN's value.", "in r²SCAN": {"guest's nearest atoms' distances, Å": {"Al": [2.77, 2.77, 2.77, 2.77, 2.77, 2.77, 2.77, 2.77], "Os": [2.92, 2.92, 2.92, 2.92, 2.93, 2.93]}, "guest's Bader charge, e": 1.34, "guest's Bader volume, Å³": 12.9, "guest's moment, μB": 0.0, "relaxation volume, Å³": 9.8, "those distances in the perfect crystal, Å": {"Al": [2.6, 2.6, 2.6, 2.6, 2.6, 2.6, 2.6, 2.6], "Os": [3.0, 3.0, 3.0, 3.0, 3.0, 3.0]}, "guest's distance from the site, Å": 0.0, "largest move of a host atom, Å": 0.18, "strain energy of the fixed cell, eV": 0.05, "atoms around the guest (x y z from it, Å)": "Al 1.60 1.60 -1.60; Al 1.60 -1.60 -1.60; Al 1.60 1.60 1.60; Al 1.60 -1.60 1.60; Al -1.60 -1.60 1.60; Al -1.60 1.60 -1.60; Al -1.60 1.60 1.60; Al -1.60 -1.60 -1.60; Os 0.00 2.92 0.00; Os 2.92 0.00 0.00; Os 0.00 -2.92 0.00; Os -2.92 0.00 0.00; Os 0.00 0.00 -2.93; Os 0.00 0.00 2.93"}}, "on the Al site": {"solution energy, eV": {"against pure Al": {"r²SCAN": -0.08, "PBEsol": -0.12, "RPBE": -0.12, "optB86b-vdW": -0.18}, "Os-rich": {"r²SCAN": -0.97, "PBEsol": -0.82, "RPBE": -0.85, "optB86b-vdW": -0.92}, "Al-rich": {"r²SCAN": -0.08, "PBEsol": -0.12, "RPBE": -0.12, "optB86b-vdW": -0.18}}, "agreement": "r²SCAN, PBEsol, RPBE and optB86b-vdW put its value against pure Al from -0.18 to -0.08 eV, a spread of 125% of r²SCAN's value.", "in r²SCAN": {"guest's nearest atoms' distances, Å": {"Os": [2.69, 2.69, 2.69, 2.69, 2.69, 2.69, 2.69, 2.69], "Al": [3.0, 3.0, 3.0, 3.0, 3.01, 3.01]}, "guest's Bader charge, e": 1.67, "guest's Bader volume, Å³": 10.8, "guest's moment, μB": 0.0, "relaxation volume, Å³": 9.0, "those distances in the perfect crystal, Å": {"Os": [2.6, 2.6, 2.6, 2.6, 2.6, 2.6, 2.6, 2.6], "Al": [3.0, 3.0, 3.0, 3.0, 3.0, 3.0]}, "guest's distance from the site, Å": 0.0, "largest move of a host atom, Å": 0.09, "strain energy of the fixed cell, eV": 0.04, "atoms around the guest (x y z from it, Å)": "Os -1.55 1.55 1.55; Os -1.55 -1.55 1.55; Os 1.55 -1.55 -1.56; Os -1.55 -1.55 -1.56; Os 1.55 -1.55 1.55; Os 1.55 1.55 -1.56; Os 1.55 1.55 1.55; Os -1.55 1.55 -1.56; Al 0.00 -3.00 0.00; Al 3.00 0.00 0.00; Al -3.00 0.00 0.00; Al 0.00 3.00 0.00; Al 0.00 0.00 3.01; Al 0.00 0.00 -3.01"}}}, "compared": {"Os-rich": {"lowest of these sites": {"r²SCAN": "Al site", "PBEsol": "Al site", "RPBE": "Al site", "optB86b-vdW": "Al site"}, "each route's highest saddle over the guest on its lowest site, eV": {"by Os vacancies": {"r²SCAN": 5.41, "PBEsol": 5.33, "RPBE": 4.95, "optB86b-vdW": 5.17}, "by Al vacancies": {"r²SCAN": 6.16, "PBEsol": 6.1, "RPBE": 5.57, "optB86b-vdW": 5.86}}, "lowest of these routes": {"r²SCAN": "by Os vacancies", "PBEsol": "by Os vacancies", "RPBE": "by Os vacancies", "optB86b-vdW": "by Os vacancies"}}, "Al-rich": {"lowest of these sites": {"r²SCAN": "Os site", "PBEsol": "Os site", "RPBE": "Os site", "optB86b-vdW": "Os site"}, "each route's highest saddle over the guest on its lowest site, eV": {"by Os vacancies": {"r²SCAN": 3.33, "PBEsol": 3.63, "RPBE": 3.21, "optB86b-vdW": 3.37}, "by Al vacancies": {"r²SCAN": 7.63, "PBEsol": 7.22, "RPBE": 6.73, "optB86b-vdW": 7.0}}, "lowest of these routes": {"r²SCAN": "by Os vacancies", "PBEsol": "by Os vacancies", "RPBE": "by Os vacancies", "optB86b-vdW": "by Os vacancies"}}}, "notes_on_the_results": {"doubts": ["The route by Os vacancies has doubts, which its own record lists.", "The route by Al vacancies has doubts, which its own record lists."]}, "run_times": ["r²SCAN relaxation of the perfect supercell, in our DFT code (108 atoms): 31 s on 16 vCPUs (AMD EPYC).", "r²SCAN single points at the full cutoff, on the fine mesh with a search for lower electronic states, and on the coarse mesh, in our DFT code, 3 runs (108 atoms): 37 to 85 s each on one H100.", "single points in PBEsol, RPBE, optB86b-vdW, in our DFT code, 3 runs (108 atoms): 13 to 16 s each on one H100.", "relaxations of a reference crystal or molecule in each functional, in our DFT code, 8 runs (1 to 2 atoms): 6 to 30 s each on 8 vCPUs (AMD EPYC, Intel Xeon).", "a search for single sites' forms with the learned potential PET-MAD-S 1.6, which only proposes structures, 2 runs (108 atoms): 60 to 67 s each on 4 vCPUs (AMD EPYC).", "r²SCAN relaxations of one site, in our DFT code, 2 runs (108 atoms): 44 to 61 s each on 8 vCPUs (AMD EPYC 9755)."]}